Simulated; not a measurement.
{"material": "amorphous SiO₂/largely crystalline HfO₂ with an oxide layer of 75% Rb and 25% U", "family": "dipole layers between amorphous silica and largely crystalline hafnia", "design": {"dopant": "Rb", "codopant": "U", "share": 25}, "added_cations_1e14_per_cm2": {"Rb": 5.44, "U": 1.81}, "method": "Learned potentials made this structure. NEP89 quenched the two films, and PET-MAD relaxed them, and then, with every mass set to 25 u, melted the middle of the stack at 5000 K, held it at 3200 K for 4.5 ps, cooled it to 1400 K in 9 ps and then to 100 K, and relaxed it. r²SCAN at 500 eV (PAW, Γ point, dipole correction) then relaxed it for up to 12 steps, towards 0.12 eV/Å. Atoms tagged 0 stayed where the potentials put them, and those tagged 2 moved as one body. The undoped stacks' and crystalline oxides' values were calculated beforehand in the DFT code, with the same PAW files. A threshold shift is the vacuum step of a blank, which is the same stack with a layer of HfO₂, less this stack's.", "check_against_measurements": "This method missed its check: for six elements, differences between mean shifts were 0.32 V off, where 0.25 was allowed and predicting no change gives 0.44. That supports a large change's direction, and not its size. The other quantities are unchecked. No measured shift was compared for Rb. No measured shift was compared for U.", "limits": "There is no silicon channel, gate metal or fixed charge, and the layer was put at the interface by hand. The potentials have no explicit long-range electrostatics. PET-MAD's energies favour large dipoles more than r²SCAN's do, so it probably exaggerates differences between layers. The slab's free faces can set its gap. The melt's height is fixed by an assumed volume for each oxide, which the added thickness mostly repeats.", "note": "This is one small glass. Its step scatters from glass to glass by 0.6 to 1.2 V, depending on the layer, so only the mean of many is a prediction. A state's shares are as the DFT code divides it among the atoms, and another division would give other shares.", "zero_of_the_shifts": "The blank only adds HfO₂ to HfO₂, which should shift nothing, yet its vacuum step lies 0.26 ± 0.05 V from that of the stack with no layer, for an unknown cause. So the zero of these shifts is unsure by about that much, and those from the blank were mostly more negative than the measured ones.", "threshold_shift_of_all_cells_V": {"mean": -1.321, "standard_error": 0.109, "cells": 113, "mean_from_the_stack_with_no_layer": -1.048}, "r2SCAN": {"vacuum_step_hafnia_less_silica_eV": 0.842, "slab_gap_eV": 1.537, "highest_filled_state_shares": {"O": 0.95, "Si": 0.0, "Hf": 0.05, "U": 0.0, "Rb": 0.0}, "lowest_empty_state_shares": {"O": 0.09, "Si": 0.0, "Hf": 0.01, "U": 0.9, "Rb": 0.0}, "threshold_shift_V": -2.482, "largest_force_left_eV_per_angstrom": 0.529, "dopants": {"Rb": {"effective_coordination_number": 5.53, "oxygen_bond_angstrom": 2.958, "share_of_its_oxygens_on_Si": 0.59, "share_of_its_oxygens_on_Hf": 0.38}, "U": {"effective_coordination_number": 4.92, "oxygen_bond_angstrom": 2.036, "share_of_its_oxygens_on_Si": 0.1, "share_of_its_oxygens_on_Hf": 0.8}}, "Si_O_Si_bridges": 46, "oxygens_on_one_Si": 4, "O_O_bonds": 0}, "HSE06_on_that_structure": {"vacuum_step_hafnia_less_silica_eV": 0.782, "slab_gap_eV": 2.997}, "structure_from_the_learned_potentials": {"cell_angstrom": [10.5, 10.5, 30.0], "elements": "O O Si O Si O Si O O O O Si O Si O O Si O O O O O O Si O O O O Si O O O Si Si Si O O Si O O Si O Si O O Si Si O O Si O Si Si O Si Si O O O O O O O O O O O Si O O Si Si O O Hf Hf O O O Hf Hf O O O O Hf Hf O Hf O Hf Hf O O O O O O O Hf Hf O O O O O O O O O Hf Hf O O O Hf Hf O O Hf O Hf O O O O Hf O Hf Hf O Hf Hf O O O O O Hf O Hf O O O O U Rb U O Rb Rb Rb O O O Rb O O O Rb O", "tags": "00001100111011010101000000110000100001011011001110101111010001100100101011122122111212212221211121221111211112211212122221222111222112221212122111111111111111111", "positions_angstrom": [[2.664, 7.051, 7.628], [5.564, 3.476, 8.1], [6.219, 0.589, 7.13], [2.446, 10.055, 9.04], [4.156, 4.063, 11.975], [4.991, 0.526, 12.517], [6.163, 3.412, 6.599], [1.375, 8.033, 5.596], [4.792, 3.191, 13.159], [6.456, 6.561, 10.158], [9.302, 8.14, 12.296], [8.824, 4.387, 7.417], [4.762, 5.658, 12.026], [5.908, 9.884, 11.866], [7.292, 1.156, 8.242], [0.369, 2.228, 12.173], [5.41, 6.345, 6.106], [3.899, 7.117, 9.977], [6.736, 7.254, 5.796], [8.71, 9.532, 10.016], [0.376, 8.959, 7.847], [8.032, 5.595, 8.097], [9.531, 3.603, 8.658], [0.558, 3.048, 8.68], [3.46, 4.846, 8.678], [6.916, 9.828, 6.395], [7.175, 2.053, 13.236], [6.364, 10.427, 10.393], [0.179, 8.973, 6.249], [4.008, 6.889, 5.412], [3.392, 2.081, 8.7], [5.607, 4.732, 5.782], [0.991, 3.701, 11.654], [7.649, 8.38, 6.587], [3.836, 6.4, 8.555], [9.908, 4.815, 6.277], [5.872, 1.86, 6.133], [8.736, 9.393, 13.193], [5.21, 6.528, 7.704], [0.598, 8.382, 10.312], [10.039, 1.053, 11.42], [7.77, 8.082, 8.198], [5.11, 6.928, 11.024], [8.975, 6.855, 10.116], [9.162, 8.438, 5.95], [3.307, 0.58, 8.077], [7.713, 6.77, 9.129], [9.678, 0.116, 12.699], [0.449, 0.37, 10.26], [0.934, 4.253, 6.171], [0.042, 4.852, 12.07], [4.21, 3.451, 8.964], [7.764, 0.4, 9.725], [5.198, 1.314, 15.002], [0.922, 9.612, 9.291], [5.666, 1.744, 13.554], [0.987, 2.714, 5.55], [4.635, 3.488, 10.534], [1.383, 4.032, 7.701], [1.86, 5.415, 5.538], [4.829, 0.07, 7.826], [1.223, 3.248, 10.094], [8.666, 1.488, 10.573], [2.594, 0.757, 6.622], [7.766, 3.491, 6.618], [7.188, 9.579, 12.801], [0.278, 0.039, 5.742], [2.464, 6.873, 6.008], [5.257, 8.353, 11.779], [0.528, 1.597, 7.931], [9.53, 8.244, 10.696], [1.073, 1.298, 6.401], [7.153, 4.198, 17.303], [10.229, 5.458, 18.83], [1.069, 3.824, 17.922], [2.58, 8.852, 24.168], [1.11, 8.855, 22.774], [9.949, 4.128, 16.621], [9.08, 8.863, 22.567], [2.582, 1.85, 24.167], [9.136, 8.969, 20.473], [7.586, 5.769, 19.376], [10.404, 3.658, 20.999], [1.434, 0.103, 24.588], [7.44, 10.034, 17.336], [2.581, 5.348, 24.165], [10.498, 3.601, 23.052], [10.368, 10.353, 16.786], [7.834, 5.354, 24.152], [3.879, 7.101, 24.537], [5.244, 7.102, 23.062], [3.728, 5.297, 20.355], [3.878, 0.101, 24.542], [4.898, 9.013, 18.684], [2.561, 7.178, 19.805], [5.008, 7.159, 20.73], [9.081, 1.852, 22.57], [5.152, 3.871, 20.865], [1.113, 5.351, 22.769], [5.242, 0.102, 23.064], [9.177, 5.216, 20.537], [10.141, 8.568, 18.778], [5.144, 10.353, 20.871], [2.352, 4.235, 19.493], [3.826, 8.856, 22.582], [7.547, 7.197, 17.13], [9.934, 7.103, 20.976], [10.376, 0.042, 20.984], [8.103, 3.35, 20.09], [6.356, 8.854, 22.768], [5.245, 3.601, 23.061], [6.058, 7.131, 18.768], [0.227, 1.922, 18.851], [6.358, 1.85, 22.775], [1.895, 2.294, 16.997], [10.499, 7.103, 23.05], [3.643, 8.963, 20.405], [9.131, 7.106, 24.52], [6.688, 0.1, 24.586], [7.833, 8.854, 24.153], [9.084, 5.354, 22.567], [8.699, 5.422, 17.402], [1.434, 3.602, 24.588], [9.129, 0.105, 24.53], [3.83, 1.849, 22.581], [8.103, 0.426, 20.055], [1.463, 0.513, 17.903], [4.972, 7.309, 16.824], [7.836, 1.851, 24.157], [10.496, 0.105, 23.055], [3.878, 3.598, 24.537], [6.342, 0.046, 19.259], [9.527, 1.853, 20.437], [6.358, 5.354, 22.767], [6.689, 3.606, 24.583], [1.436, 7.1, 24.583], [5.925, 1.875, 18.644], [9.129, 3.604, 24.523], [1.238, 7.083, 18.238], [3.83, 5.348, 22.581], [6.363, 3.733, 19.182], [1.112, 1.854, 22.772], [6.69, 7.104, 24.581], [3.31, 0.27, 16.842], [3.718, 8.701, 14.713], [4.08, 9.036, 16.542], [2.435, 0.932, 14.089], [8.968, 8.842, 16.919], [7.353, 8.526, 19.623], [7.924, 4.045, 11.548], [0.932, 6.191, 14.31], [6.249, 7.01, 14.38], [2.391, 10.187, 19.514], [8.775, 9.01, 14.735], [2.546, 3.984, 12.187], [4.365, 3.444, 16.402], [5.006, 5.346, 18.754], [10.043, 7.14, 16.625], [1.866, 5.556, 17.174], [8.195, 1.938, 15.847], [2.069, 8.553, 17.237]]}, "structure_after_r2SCAN": {"cell_angstrom": [10.5, 10.5, 30.0], "elements": "O O Si O Si O Si O O O O Si O Si O O Si O O O O O O Si O O O O Si O O O Si Si Si O O Si O O Si O Si O O Si Si O O Si O Si Si O Si Si O O O O O O O O O O O Si O O Si Si O O Hf Hf O O O Hf Hf O O O O Hf Hf O Hf O Hf Hf O O O O O O O Hf Hf O O O O O O O O O Hf Hf O O O Hf Hf O O Hf O Hf O O O O Hf O Hf Hf O Hf Hf O O O O O Hf O Hf O O O O U Rb U O Rb Rb Rb O O O Rb O O O Rb O", "tags": "00001100111011010101000000110000100001011011001110101111010001100100101011122122111212212221211121221111211112211212122221222111222112221212122111111111111111111", "positions_angstrom": [[2.664, 7.051, 7.628], [5.564, 3.476, 8.1], [6.219, 0.589, 7.13], [2.446, 10.055, 9.04], [4.186, 4.04, 11.987], [5.05, 0.572, 12.474], [6.163, 3.412, 6.599], [1.375, 8.033, 5.596], [4.808, 3.159, 13.179], [6.474, 6.545, 10.158], [9.303, 8.222, 12.315], [8.824, 4.387, 7.417], [4.782, 5.64, 12.019], [5.936, 9.885, 11.856], [7.292, 1.156, 8.242], [0.25, 2.396, 12.093], [5.41, 6.345, 6.106], [3.92, 7.114, 9.978], [6.736, 7.254, 5.796], [8.73, 9.574, 9.991], [0.376, 8.959, 7.847], [8.032, 5.595, 8.097], [9.531, 3.603, 8.658], [0.558, 3.048, 8.68], [3.46, 4.846, 8.678], [6.916, 9.828, 6.395], [7.211, 2.111, 13.327], [6.361, 10.406, 10.364], [0.179, 8.973, 6.249], [4.008, 6.889, 5.412], [3.392, 2.081, 8.7], [5.607, 4.732, 5.782], [1.014, 3.819, 11.626], [7.649, 8.38, 6.587], [3.836, 6.4, 8.555], [9.908, 4.815, 6.277], [5.872, 1.86, 6.133], [8.777, 9.526, 13.183], [5.21, 6.528, 7.704], [0.601, 8.458, 10.336], [10.006, 1.164, 11.346], [7.77, 8.082, 8.198], [5.132, 6.92, 11.033], [8.991, 6.905, 10.121], [9.162, 8.438, 5.95], [3.307, 0.58, 8.077], [7.732, 6.774, 9.137], [9.717, 0.206, 12.597], [0.448, 0.466, 10.211], [0.934, 4.253, 6.171], [0.156, 5.048, 12.01], [4.21, 3.451, 8.964], [7.752, 0.413, 9.713], [5.239, 1.173, 15.003], [0.905, 9.66, 9.287], [5.709, 1.725, 13.569], [0.987, 2.714, 5.55], [4.647, 3.473, 10.532], [1.383, 4.032, 7.701], [1.86, 5.415, 5.538], [4.829, 0.07, 7.826], [1.25, 3.303, 10.074], [8.614, 1.546, 10.53], [2.594, 0.757, 6.622], [7.766, 3.491, 6.618], [7.218, 9.632, 12.782], [0.278, 0.039, 5.742], [2.464, 6.873, 6.008], [5.29, 8.354, 11.768], [0.528, 1.597, 7.931], [9.532, 8.295, 10.721], [1.073, 1.298, 6.401], [7.25, 5.119, 17.141], [10.335, 6.341, 18.821], [1.231, 4.736, 18.06], [2.738, 9.838, 24.096], [1.267, 9.841, 22.703], [10.133, 5.017, 16.594], [9.238, 9.85, 22.495], [2.739, 2.836, 24.096], [9.326, 9.948, 20.404], [7.679, 6.667, 19.268], [10.492, 4.61, 20.911], [1.592, 1.09, 24.517], [7.657, 10.965, 17.213], [2.738, 6.334, 24.094], [10.655, 4.588, 22.98], [10.441, 11.202, 16.586], [7.992, 6.34, 24.08], [4.036, 8.087, 24.466], [5.401, 8.089, 22.99], [3.891, 6.295, 20.329], [4.035, 1.088, 24.471], [5.053, 9.991, 18.584], [2.715, 8.132, 19.843], [5.19, 8.167, 20.628], [9.238, 2.839, 22.498], [5.316, 4.847, 20.778], [1.27, 6.337, 22.697], [5.399, 1.089, 22.993], [9.247, 6.165, 20.49], [10.43, 9.649, 18.719], [5.303, 11.322, 20.782], [2.432, 5.239, 19.626], [3.984, 9.843, 22.51], [7.701, 8.047, 17.047], [10.069, 8.065, 20.87], [10.54, 1.031, 20.895], [8.192, 4.3, 19.981], [6.514, 9.84, 22.697], [5.402, 4.588, 22.99], [6.175, 8.095, 18.642], [0.14, 2.823, 18.688], [6.516, 2.837, 22.704], [2.231, 3.209, 17.323], [10.657, 8.089, 22.979], [3.825, 9.914, 20.32], [9.289, 8.092, 24.448], [6.846, 1.087, 24.515], [7.991, 9.84, 24.082], [9.242, 6.341, 22.495], [8.842, 6.284, 17.359], [1.591, 4.589, 24.517], [9.287, 1.092, 24.458], [3.988, 2.836, 22.51], [8.188, 1.341, 20.106], [1.47, 1.437, 17.855], [5.203, 8.351, 16.738], [7.993, 2.838, 24.086], [10.653, 1.092, 22.983], [4.036, 4.584, 24.466], [6.494, 0.975, 19.178], [9.59, 2.812, 20.391], [6.516, 6.34, 22.696], [6.847, 4.592, 24.511], [1.594, 8.086, 24.511], [6.09, 2.798, 18.526], [9.286, 4.59, 24.451], [1.388, 7.92, 18.302], [3.988, 6.335, 22.51], [6.457, 4.7, 19.077], [1.27, 2.84, 22.701], [6.848, 8.091, 24.51], [2.81, 0.961, 16.268], [3.823, 9.271, 14.604], [4.11, 9.964, 16.346], [2.247, 0.841, 13.563], [9.101, 9.675, 16.924], [7.608, 9.462, 19.391], [8.032, 4.154, 11.736], [1.049, 6.647, 14.532], [6.206, 7.298, 14.599], [2.586, 11.084, 19.282], [8.924, 9.332, 14.727], [2.578, 3.95, 12.173], [4.602, 3.658, 16.242], [5.106, 6.319, 18.664], [10.218, 7.992, 16.732], [2.001, 6.375, 17.23], [8.509, 2.812, 15.857], [2.397, 9.109, 17.135]]}, "run_times": ["melt and quench of 2 cells with the learned potential PET-MAD, 64 runs (161 atoms): 2,244 to 7,553 s each on 4 vCPUs (AMD EPYC, Intel Xeon).", "r²SCAN relaxation, 122 runs (161 atoms): 326 to 2,683 s each on 16 vCPUs (AMD EPYC, Intel Xeon).", "HSE06 single point, 2 runs (161 atoms): 611 to 837 s each on 16 vCPUs (AMD EPYC)."]}